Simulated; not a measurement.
{"formula": "NaV2O4", "space_group": "Pmc2_1", "property": "electric field gradients and quadrupole couplings", "method": {"name": "r²SCAN+U (U = 1 eV on V)", "program": "dft", "known_error": "In our tests on 74 crystals, none a known magnet or with a U, 83 quadrupole couplings lay typically 10% from the measured ones, but small ones can be far off, and in four salts with nearly degenerate d orbitals Fe's Mössbauer splittings were mostly 1.6 to 3 times too large."}, "notes": ["The gradients are for atoms at rest. Vzz is the tensor's principal value of largest size. A coupling is the size of eQVzz/h, for the isotope's tabulated quadrupole moment Q (Stone, IAEA, INDC(NDS)-0833, 2021). A site's number counts its element's sites in the structure's order.", "The gradients are those of the magnetic state, whose order, uneven filling of the orbitals or slight distortion can give a site a gradient or an asymmetry that the structure's symmetry forbids. Where it makes a site's atoms differ, the largest is given. An NQR line leaves out the hyperfine field of that order, which would split it.", "The remaining notes are on the crystal's structure and ground state.", "In our tests on oxides, the gap in r²SCAN with a U missed measured ones by 0.5 eV on average, and was about as often too wide as too narrow.", "r²SCAN+U can choose the wrong magnetic order, or give one to a crystal that really has none.", "With a U, an order of the d orbitals can distort a crystal far more than it really does."], "caution": "Some of these results are doubtful; see the notes after them.", "structure": {"cell": {"a": 2.96, "b": 10.623, "c": 9.018}, "sites": [["Na", "2a", 0, 0.0988, 0], ["Na", "2b", 0.5, 0.3996, 0.4891], ["V", "2a", 0, 0.1422, 0.6802], ["V", "2a", 0, 0.3539, 0.1647], ["V", "2b", 0.5, 0.1424, 0.3263], ["V", "2b", 0.5, 0.3634, 0.8111], ["O", "2a", 0, 0.0366, 0.2627], ["O", "2a", 0, 0.2671, 0.3567], ["O", "2a", 0, 0.3274, 0.6718], ["O", "2a", 0, 0.3962, 0.9663], ["O", "2b", 0.5, 0.1039, 0.5286], ["O", "2b", 0.5, 0.1766, 0.8203], ["O", "2b", 0.5, 0.2296, 0.1358], ["O", "2b", 0.5, 0.4598, 0.2326]], "relaxed_in": "r²SCAN+U (U = 1 eV on V)", "starting_structure": "a calculated one from the Materials Project"}, "values": {"sites": {"Na1": {"Vzz_1e21_V_per_m2": -0.64, "asymmetry": 0.77, "Vzz_axis": "along c", "isotope": "23Na", "quadrupole_coupling_size_MHz": 1.61, "highest_NQR_line_MHz": 0.883}, "Na2": {"Vzz_1e21_V_per_m2": -0.74, "asymmetry": 0.66, "Vzz_axis": "along c", "isotope": "23Na", "quadrupole_coupling_size_MHz": 1.86, "highest_NQR_line_MHz": 0.997}, "V1": {"Vzz_1e21_V_per_m2": 7.03, "asymmetry": 0.06, "isotope": "51V", "quadrupole_coupling_size_MHz": 8.84, "highest_NQR_line_MHz": 1.89}, "V2": {"Vzz_1e21_V_per_m2": 5.12, "asymmetry": 0.18, "isotope": "51V", "quadrupole_coupling_size_MHz": 6.44, "highest_NQR_line_MHz": 1.38}, "V3": {"Vzz_1e21_V_per_m2": 6.24, "asymmetry": 0.13, "isotope": "51V", "quadrupole_coupling_size_MHz": 7.85, "highest_NQR_line_MHz": 1.68}, "V4": {"Vzz_1e21_V_per_m2": 7.43, "asymmetry": 0.04, "isotope": "51V", "quadrupole_coupling_size_MHz": 9.34, "highest_NQR_line_MHz": 2.0}, "O1": {"Vzz_1e21_V_per_m2": 0.61, "asymmetry": 0.76, "isotope": "17O", "quadrupole_coupling_size_MHz": 0.379, "highest_NQR_line_MHz": 0.104}, "O2": {"Vzz_1e21_V_per_m2": -1.32, "asymmetry": 0.09, "isotope": "17O", "quadrupole_coupling_size_MHz": 0.819, "highest_NQR_line_MHz": 0.245}, "O3": {"Vzz_1e21_V_per_m2": -1.38, "asymmetry": 0.02, "isotope": "17O", "quadrupole_coupling_size_MHz": 0.856, "highest_NQR_line_MHz": 0.257}, "O4": {"Vzz_1e21_V_per_m2": 0.88, "asymmetry": 0.81, "isotope": "17O", "quadrupole_coupling_size_MHz": 0.544, "highest_NQR_line_MHz": 0.148}, "O5": {"Vzz_1e21_V_per_m2": 0.71, "asymmetry": 0.6, "isotope": "17O", "quadrupole_coupling_size_MHz": 0.443, "highest_NQR_line_MHz": 0.125}, "O6": {"Vzz_1e21_V_per_m2": -2.26, "asymmetry": 0.42, "isotope": "17O", "quadrupole_coupling_size_MHz": 1.4, "highest_NQR_line_MHz": 0.407}, "O7": {"Vzz_1e21_V_per_m2": -1.27, "asymmetry": 0.02, "isotope": "17O", "quadrupole_coupling_size_MHz": 0.787, "highest_NQR_line_MHz": 0.236}, "O8": {"Vzz_1e21_V_per_m2": -1.31, "asymmetry": 0.58, "isotope": "17O", "quadrupole_coupling_size_MHz": 0.81, "highest_NQR_line_MHz": 0.23}}}, "ground_state": {"method": "r²SCAN+U", "program": "dft", "energy_above_hull_meV_per_atom": 0, "magnetic_order": "ferromagnetic"}, "notes_on_the_results": {"notes": ["Where the asymmetry is near 1, Vzz's sign and axis say little.", "The remaining notes are on the crystal's structure and ground state.", "The crystal's structure is within 0.1 Å of space group Pnma.", "The crystal's relaxation began in space group Pnma with 28 atoms in the primitive cell, and didn't keep that symmetry.", "The electrons with a U may settle in several states, and this is the lowest that a search found in this cell."]}, "run_times": {"this_property": ["r²SCAN+U single point with electric field gradients (28 atoms, 160 k-points, spin-polarised): 77 s on 16 vCPUs (AMD EPYC)."]}}